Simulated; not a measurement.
{"formula": "Fe4TeSe3", "space_group": "Amm2", "property": "piezoelectric response", "method": {"name": "r²SCAN+rVV10, from the Berry phases and stresses of strained cells, the Born charges and the vibrations at Γ, at 0 K, with those charges from Berry phases, and with the electronic permittivity in PBEsol+U (U = 3.5 eV on Fe), in its magnetic order and averaged over that order's domains", "program": "dft", "known_error": "In our tests of r²SCAN on three crystals like wurtzite, d₃₃ was 2 to 20% from the measured one, and a soft crystal's coefficients, or those whose electrons' and atoms' parts largely cancel, can be much further off; none of those tests was on a magnet."}, "notes": ["The coefficients are the independent ones of one structural domain, in Voigt's notation, with x along a and y in the plane of a and b. e is for a held strain, and d for a free crystal. Both change sign in the inverted crystal.", "The values leave out spin–orbit coupling.", "The remaining notes are on the crystal's structure and ground state.", "In square sheets of Fe in tetrahedra, r²SCAN gives moments that are too large, and often a gap. Real crystals with such sheets are mostly metals, with smaller moments or, as in FeSe and LiFeAs, no magnetic order.", "r²SCAN+rVV10 can choose the wrong magnetic order, or give one to a crystal that really has none."], "caution": "Some of these results are doubtful; see the notes after them.", "values": {"largest_longitudinal_e_C_per_m2": null, "largest_longitudinal_d_pC_per_N": null, "largest_shear_d_pC_per_N": null, "size_of_hydrostatic_d_pC_per_N": null, "largest_longitudinal_g_mV_m_per_N": null, "largest_thickness_coupling_k2_percent": null, "largest_shear_thickness_coupling_k2_percent": null, "largest_clamped_film_e31f_C_per_m2": null, "largest_harvesting_figure_GPa": null, "e_C_per_m2": null, "d_pC_per_N": null}, "structure": {"cell": {"a": 3.939, "b": 7.865, "c": 11.463}, "sites": [["Fe", "2a", 0, 0, -0.0022], ["Fe", "2a", 0, 0, 0.5], ["Fe", "4e", 0.5, 0.2519, 0.4993], ["Te", "2b", 0.5, 0, 0.3523], ["Se", "2b", 0.5, 0, 0.8735], ["Se", "4d", 0, 0.2496, 0.6232]], "relaxed_in": "r²SCAN+rVV10", "starting_structure": "a calculated one from the Materials Project"}, "ground_state": {"method": "r²SCAN+rVV10", "program": "dft", "energy_above_hull_meV_per_atom": 3, "magnetic_order": "antiferromagnetic"}, "notes_on_the_results": {"notes": ["Perturbation theory here doesn't take r²SCAN with spin, so the electronic permittivity, on which k² and g rest in part, is PBEsol+U's. HSE06 gave no electronic permittivity. The electrons, or their response, did not reach self-consistency. So PBEsol stood in for HSE06, with a U of 3.5 eV on Fe. In our tests PBEsol+U's value was 8 to 34% above HSE06's in seven magnets, and 81% in one with a narrow gap, so it doesn't compare well with another crystal's in HSE06.", "The numbers that follow are only as calculated, and are too unsure to count as results. The response to a field didn't converge with the k-points. The DFT code puts the error of ε∞ at 0.014.", "Piezoelectric stress coefficients, with x along a and y in the plane of a and b: e₁₅ = 0.03, e₂₄ = 0.03, e₃₁ = 0.09, e₃₂ = 0.09 and e₃₃ = 0.07 C/m². Strain coefficients, for a free crystal, as calculated but too unsure to count: d₁₅ = 2.3, d₂₄ = 2.6, d₃₁ = 0.8, d₃₂ = 0.7 and d₃₃ = 2.0 pC/N.", "Elastic constants, with the atoms free and no field: C₁₁ = 69.2, C₁₂ = 25.3, C₁₃ = 12.8, C₂₂ = 67.9, C₂₃ = 12.8, C₃₃ = 27.6, C₄₄ = 12.7, C₅₅ = 13.0 and C₆₆ = 37.4 GPa.", "The longitudinal e is largest in size along (x, y, z) = (0.00, 0.62, 0.79), at +0.08 C/m². Of that, +0.01 comes from the electrons with the atoms held, and +0.07 from the atoms' shifts, to which the vibration at 176 cm⁻¹ (75% Se and 21% Te, by kinetic energy) gives +0.04.", "A plate's most nearly longitudinal thickness vibration has a coupling k² of up to 3622%, with the plate's normal along (x, y, z) = (0.21, 0.17, 0.96). Along it, the static permittivity with the cell held is 0.0, and the stiffness against stretching is 29 GPa. A shear thickness vibration's k² is up to 0.1%, with the normal along (x, y, z) = (0.20, 0.18, 0.96). Its motion is along (x, y, z) = (0.68, 0.58, −0.45), with an e of 0.00 C/m² in size and a stiffness at zero field of 14.4 GPa. The static permittivity along that normal is 0.0.", "In a film that its substrate holds in the plane, the transverse coefficient e₃₁,f, which is the charge on its faces for a stretch in the plane, is up to 0.06 C/m² in size, with the film's normal along c. With that normal, e₃₁,f is +0.06 C/m² for any stretch in the plane. Of the +0.06, +0.04 comes from the electrons with the atoms held, and +0.02 from the atoms' shifts. The harvesting figure e₃₁,f²/ε is up to 612 GPa, with the normal along (x, y, z) = (0.21, 0.17, 0.96), where the film's relative permittivity is 0.0.", "In size, the largest longitudinal d is 2.0 pC/N, along (x, y, z) = (0.00, 0.40, 0.92). The largest voltage coefficient g of a plate with electrodes on its faces, which is d over the free crystal's permittivity, both along its normal, is 136096 mV m/N, along (x, y, z) = (0.21, 0.17, 0.96). The largest shear coefficient of any cut is 2.6 pC/N in size, with the field along b, and the shear in a plane that contains the field. The hydrostatic coefficient, which is the polarisation that an equal pressure on all sides gives, is 3.4 pC/N in size. For a field along the polar axis, in whichever sense gives the larger result, the least of the three principal strain coefficients is 0.6 pC/N. That is no further from zero than its error of 0.8 pC/N, so its sign isn't settled.", "No total e here reaches 0.1 C/m², and two programs' values can differ by 0.02 C/m², so e and the figures that follow from it are rough.", "A comparison in PBEsol, with a U of 3.5 eV on Fe, without dispersion forces, on the crystal relaxed again, gave no result. One of its runs stopped before its end. That relaxation, and any run in PBEsol with phonons or Berry phases, count in this record's times, but not in its values.", "The remaining notes are on the crystal's structure and ground state.", "In its magnetic order, a distortion strains the crystal by up to 2.8% and shifts atoms by up to 0.02 Å, which is averaged out in the structure that is given."]}, "run_times": {"this_property": ["r²SCAN+rVV10 finite-difference Γ-point phonons with their ground state (16 atoms, 128 k-points, spin-polarised): 24 min on 16 vCPUs (Intel Xeon).", "r²SCAN+rVV10 single point with Berry-phase polarisation, 38 runs (16 atoms, spin-polarised): from 39 s (180 k-points) to 4.1 min (294 k-points) on 16 vCPUs, summing to 81 min.", "HSE06 single point (16 atoms, 24 k-points, spin-polarised): 3.5 min on 16 vCPUs (Intel Xeon).", "HSE06 DFPT permittivity and Born charges with their ground state, stopped by an error, 2 runs (16 atoms, 24 k-points, spin-polarised): 11 to 15 min each on 32 vCPUs (Intel Xeon).", "PBEsol+U single point (16 atoms, 30 k-points, spin-polarised): 16 s on 4 vCPUs (AMD EPYC).", "PBEsol+U single point, 2 runs (16 atoms, 128 k-points, spin-polarised): 19 to 24 s each on 16 vCPUs.", "PBEsol+U single point with band energies, 6 runs (16 atoms, 128 k-points, spin-polarised): from 25 s (bands at 15 k-points) to 1.9 min (bands at 111 k-points) on 16 vCPUs, summing to 5.5 min.", "PBEsol+U DFPT permittivity and Born charges with their ground state, 2 runs (16 atoms, spin-polarised): 1.8 h (128 k-points, 512-point k-mesh for the field's response in a reduced basis) and 4.4 h (432 k-points) on 32 vCPUs (Intel Xeon).", "PBEsol+U relaxation, 2 runs (16 atoms, spin-polarised): 22 s (60 k-points, 7 steps) and 24 s (128 k-points, 2 steps) on 16 vCPUs (AMD EPYC).", "PBEsol+U DFPT Γ-point phonons, permittivity and Born charges with their ground state, stopped by an error (16 atoms, 128 k-points, spin-polarised): 5.7 h on 32 vCPUs (Intel Xeon).", "Together these used 424 vCPU-hours."]}}